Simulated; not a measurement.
{"formula": "C4H16Ga2MnN4S4", "space_group": "C2/c", "property": "band gap", "method": {"name": "HSE06, without phonons or spin–orbit coupling", "program": "dft", "known_error": "We have no test on such salts of divalent manganese, and in our tests on ten ionic halides without moments, to which it gave 4 to 6 eV, HSE06 was 1.1 to 2.6 eV narrower than the measured band gap."}, "notes": ["Whether the gap is direct is judged in the zone of the magnetic cell, which is twice as large as the crystal's primitive cell and folds its bands.", "Excitations within a partly filled d shell can absorb light far below this gap.", "The remaining notes are on the crystal's structure and ground state.", "r²SCAN+rVV10 can choose the wrong magnetic order, or give one to a crystal that really has none."], "values": {"band_gap_eV": 4.13, "gap_type": "indirect", "least_direct_gap_eV": 4.16}, "structure": {"cell": {"a": 14.057, "b": 7.795, "c": 12.067, "beta": 100.11}, "sites": [["N", "8f", 0.1406, 0.0401, 0.9545], ["N", "8f", 0.2408, 0.1438, 0.1708], ["H", "8f", 0.0595, 0.0741, 0.0823], ["H", "8f", 0.0755, 0.145, 0.5491], ["H", "8f", 0.0825, 0.079, 0.8972], ["H", "8f", 0.1702, 0.06, 0.4184], ["H", "8f", 0.1728, 0.0762, 0.7292], ["H", "8f", 0.1937, 0.3607, 0.7772], ["H", "8f", 0.1965, 0.2194, 0.2084], ["H", "8f", 0.2512, 0.1159, 0.6313], ["Mn", "4c", 0.25, 0.25, 0], ["Ga", "8f", 0.0007, 0.4873, 0.3738], ["C", "8f", 0.1105, 0.0193, 0.5592], ["C", "8f", 0.1969, 0.0279, 0.6537], ["S", "4e", 0, 0.266, 0.25], ["S", "4e", 0, 0.7083, 0.25], ["S", "8f", 0.1241, 0.4972, 0.0259]], "relaxed_in": "r²SCAN+rVV10", "starting_structure": "a measured one from the Crystallography Open Database"}, "ground_state": {"method": "r²SCAN+rVV10", "program": "dft", "energy_above_hull_meV_per_atom": 69, "band_gap_eV": 2.52, "magnetic_order": "antiferromagnetic"}, "notes_on_the_results": {"notes": ["The remaining notes are on the crystal's structure and ground state.", "The spins lie 7.2 Å or more apart and hardly couple, so they would be paramagnetic at all but the lowest temperatures."]}, "run_times": {"this_property": ["HSE06 single point with band energies (124 atoms, 4 k-points, bands at 9 k-points, spin-polarised): 4.6 min on 32 vCPUs (AMD EPYC)."]}}